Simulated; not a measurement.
{"material": "A free film of tetragonal (P4₂/nmc) Hf0.5Zr0.5O2 with (110) faces, 4 layers of cations thick, at its crystal's own lattice, with 2 × (O replaced by 2 F) on each face of the cell", "series": ["A free film of tetragonal (P4₂/nmc) Hf0.5Zr0.5O2 with (110) faces, 4 layers of cations thick, at its crystal's own lattice, with both faces ended alike. What changes is the ending.", "A free film of tetragonal (P4₂/nmc) Hf0.5Zr0.5O2 with (110) faces, at its crystal's own lattice, with 2 × (O replaced by 2 F) on each face of the cell. What changes is the thickness.", "A free film of a compound in the phase tetragonal (P4₂/nmc) with (110) faces, 4 layers of cations thick, at its crystal's own lattice, with 2 × (O replaced by 2 F) on each face of the cell. What changes is the compound.", "A free film of Hf0.5Zr0.5O2 with faces that come from the fluorite cube's {100}, 4 layers of cations thick, at its crystal's own lattice, with 2 × (O replaced by 2 F) on each face of the cell. What changes is the phase and its face."], "method": "Plane-wave PAW DFT in VASP 6.6.1, with static nuclei and a 600 eV cutoff, on a neutral periodic film of Hf4Zr4O12F8 with 14 Å of vacuum and a dipole correction. It was cut from the crystal's r²SCAN+rVV10 structure (indexed on a cell of 3.580, 3.580 and 5.181 Å at 90.0°, 90.0° and 90.0°), with a face of 5.062 × 5.181 Å at 90.0°. Hf and Zr fill alternate planes, which cross the film. Energies are on a 2×2 k-mesh that is shifted off Γ. Levels are on a 2×2 one with Γ, which can miss a band's edge, and so are HSE06's energies, as differences from r²SCAN+rVV10's. One-shot HSE06 is HSE06's energy and levels on r²SCAN+rVV10's orbitals, without self-consistency. There is no vibrational energy, substrate or electrode. The learned potential PET-MAD, with an electrostatic term of ours, relaxed 663 arrangements of a face on 1 cut of the crystal, with the inside held, and then 57 whole films. It also relaxed 3 starts made from the forms that like films take at another thickness or strain, in a smaller cell or in a like compound, or from its own with Hf and Zr exchanged. With steps from PET-MAD, r²SCAN+rVV10 relaxed 3 structures, and this is the lowest. The others ended +0.00 and +0.25 eV from it. One that only DFT keeps may have little or no barrier against leaving its phase. No larger cell was searched, and no other phase unless this film or a like one fell into it. Every atom was free, with no symmetry. The other functionals' values are single points on that structure and on its crystal's. By our own marks, a film keeps its phase if at most a twentieth of its middle layers' bonds break, as few are new, and as vectors they lie within 0.3 Å of the crystal's on average, and keep 40% of the differences between their lengths. A bond that moves by over 1.2 Å counts as broken.", "known_errors": ["We have no measured energy for this sort of ending.", "The crystals' ionisation energies in HSE06, one-shot or self-consistent, against 9 from photoemission on oxides and GaN: 7% off on average (our mark is 10%), and 3 are too large in size; the changes between them are 71% off (mark 50%), and 24 of 27 go the right way. This missed our marks.", "A search with twice the effort, from another seed, found a lower form, by over 0.02 J/m², in 3 of 34 films with an ending or moved ions that keep their phase. The largest gain was 0.09 J/m², or 8% of their mean surface energy.", "The records give the forms so found, but a film with no such start may have missed as much.", "In PBEsol, Quantum ESPRESSO's energies for each area differ from VASP's by 1.1% on average, in 82 of our bare films.", "On average over the 306 of our bare Hf0.5Zr0.5O2 films that had both, one-shot HSE06 differs from self-consistent HSE06 by 0.2% in the energy for each area, +0.05 eV (+0.6%) in the ionisation energy and +0.13 eV (+2.4%) in the gap."], "doubts": ["Some of these results are doubtful; see the notes after them."], "thickness_at_the_crystal's_density_nm": 1.01, "r²SCAN+rVV10_phase": "Of the 48 bonds that its middle has as cut, it has broken 8, and it has made 0 new. As vectors they lie 0.63 Å from the crystal's, and have 183% of the differences between their lengths. The coordination there is 6.8. So it has left its phase, as it was cut. Of the compound's crystals that we calculated, each turned and strained to fit, the nearest to its middle is monoclinic (P2₁/c), with the atoms a root-mean-square 0.14 Å off, and the next is non-polar orthorhombic (Pbcn), at 0.35 Å.", "energies": {"about": "The film's energy over that of its crystal and the gases, for the area of its two faces, so it's their mean. The cell takes up 8 HF and gives off 4 H2O, as free molecules at 0 K.", "excess_energy_J_per_m2": {"r²SCAN+rVV10": -1.537, "r²SCAN": -1.705, "PBEsol": -1.465, "LDA": -1.642, "one-shot HSE06": -1.612, "HSE06": -1.613}, "the_compound's_usual_phase": "monoclinic (P2₁/c)", "the_film's_energy_over_that_phase's_crystal_and_the_gases_meV_per_cation": {"r²SCAN+rVV10": -534.0, "r²SCAN": -583.6, "PBEsol": -492.7, "LDA": -587.4, "one-shot HSE06": -533.6, "HSE06": -535.4}, "its_own_crystal's_part_of_that_meV_per_cation": {"r²SCAN+rVV10": 94.9, "r²SCAN": 114.1, "PBEsol": 106.6, "LDA": 84.7, "one-shot HSE06": 125.9, "HSE06": 124.8}, "coverage": "7.63 × (O replaced by 2 F) per nm²", "energy_of_the_change_from_the_bare_film_eV": {"for": "each (O replaced by 2 F)", "r²SCAN+rVV10": -3.226, "r²SCAN": -3.144, "PBEsol": -2.89, "LDA": -3.3, "one-shot HSE06": -2.978, "HSE06": -2.977, "methods_agree_on_the_sign": "yes"}}, "r²SCAN+rVV10_stress": {"about": "The film's stress beyond its crystal's, as the mean of its two faces. It's positive where a face would shrink, and x is along the cell's first axis.", "excess_stress_N_per_m": {"xx": -3.86, "yy": -5.65, "xy": 0.0}}, "levels_eV": {"the_top's_vacuum_over_the_bottom's": {"r²SCAN+rVV10": 0.0, "r²SCAN": 0.0, "PBEsol": 0.0, "LDA": 0.0, "HSE06": 0.0}, "about_the_edges": "Against the vacuum beside each face. The film's own edges are its last filled and first empty levels, wherever in the film they lie.", "the_film's_own_edges": {"r²SCAN+rVV10": {"top": {"ionisation_energy": 7.76, "electron_affinity": 3.3}, "bottom": {"ionisation_energy": 7.76, "electron_affinity": 3.3}, "gap": 4.46}, "one-shot HSE06": {"top": {"ionisation_energy": 8.51, "electron_affinity": 2.82}, "bottom": {"ionisation_energy": 8.51, "electron_affinity": 2.82}, "gap": 5.68}, "HSE06": {"top": {"ionisation_energy": 8.54, "electron_affinity": 2.95}, "bottom": {"ionisation_energy": 8.54, "electron_affinity": 2.95}, "gap": 5.59}}}, "r²SCAN+rVV10_structure": {"about": "Coordinations are Hoppe's effective ones, with their weighted bond lengths. An anion's charge is Bader's, with its hydrogens'. A face's anions are those down to 1.2 Å under its outer layer of cations.", "space_group_within_0.05_A": "P2_1", "its_cut_leaves_two_like_faces": true, "the_crystal": {"coordination": 6.7, "bond_A": 2.15, "bader_charge_e": 2.68, "anions": ["8 O on 4 cations at 2.22 Å, -1.34 e"]}, "layers_of_cations_from_the_top": {"coordination": [6.9, 6.8, 6.8, 6.9], "bond_A": [2.082, 2.117, 2.117, 2.082], "bader_charge_e": [2.77, 2.66, 2.66, 2.77]}, "spacings_between_them_A": [2.828, 2.332, 2.828], "their_changes_from_the_crystal's_percent": [11.7, -7.9, 11.7], "each_face's_anions_and_any_foreign_ones_inside": {"top": ["4 F on 2 cations at 2.10 Å, -0.74 e", "2 O on 3 cations at 2.06 Å, -1.29 e"], "bottom": ["4 F on 2 cations at 2.10 Å, -0.74 e", "2 O on 3 cations at 2.06 Å, -1.29 e"]}, "cell_A": [[5.062, 0.0, 0.0], [0.0, 5.181, 0.0], [0.0, 0.0, 24.5]], "fractional_positions": {"F": "0.7981 0.1318 0.7134; 0.6973 0.6266 0.7132; 0.2872 0.0405 0.6918; 0.2168 0.5375 0.6917; 0.7164 0.4644 0.3083; 0.7865 0.9613 0.3083; 0.1967 0.3754 0.2868; 0.2973 0.8704 0.2866", "Zr": "0.9596 0.8332 0.6632; 0.4621 0.0047 0.5477; 0.9620 0.9973 0.4523; 0.4592 0.1689 0.3368", "Hf": "0.5396 0.3332 0.6628; 0.0380 0.5057 0.5475; 0.5379 0.4962 0.4525; 0.0391 0.6688 0.3372", "O": "0.6901 0.0229 0.6176; 0.8075 0.5220 0.6169; 0.3179 0.3264 0.5926; 0.1775 0.8255 0.5921; 0.7553 0.2662 0.5095; 0.7468 0.7626 0.5094; 0.2467 0.2394 0.4907; 0.2552 0.7358 0.4905; 0.6770 0.1763 0.4079; 0.8176 0.6756 0.4074; 0.3074 0.4801 0.3831; 0.1898 0.9791 0.3824"}}, "notes_on_the_results": {"doubts": ["This film has left the phase that it was cut from, so its values are those of what it became, and its energy for each area isn't that phase's surface energy. ", "The bare film keeps this phase only while its symmetry is held, and the ending's energy counts from that held film."]}, "run_times": ["a crystal's r²SCAN+rVV10 relaxation in VASP, with steps from PET-MAD, 5 runs (12 to 24 atoms): 246 to 776 s each on 16 vCPUs (AMD EPYC, Intel Xeon).", "a search of the faces with the learned potential PET-MAD, 5 runs (24 to 28 atoms): 142 to 360 s each on 16 vCPUs (Intel Xeon).", "a film's r²SCAN+rVV10 relaxation in VASP, with steps from PET-MAD, 6 runs (24 to 28 atoms): 256 to 1,556 s each on 16 vCPUs (AMD EPYC, Intel Xeon).", "relaxations with the learned potential PET-MAD, 4 runs (24 to 28 atoms): 31 to 73 s each on 8 vCPUs (AMD EPYC, Intel Xeon).", "a film's single points in VASP, in r²SCAN+rVV10, r²SCAN, PBEsol and the LDA, with Bader's charges by critic2, 2 runs (24 to 28 atoms): 383 to 406 s each on 16 vCPUs (AMD EPYC).", "a film's one-shot HSE06 single point in VASP, after one in r²SCAN+rVV10, 2 runs (24 to 28 atoms): 161 to 222 s each on 16 vCPUs (AMD EPYC).", "a film's HSE06 single point in VASP, after one in r²SCAN+rVV10, 2 runs (24 to 28 atoms): 1,593 to 1,616 s each on 16 vCPUs (AMD EPYC).", "a crystal's single points in VASP, in r²SCAN+rVV10, r²SCAN, PBEsol and the LDA, with Bader's charges by critic2 (12 atoms): 136 s on 8 vCPUs (Intel Xeon).", "a crystal's one-shot HSE06 single point in VASP, after one in r²SCAN+rVV10, 3 runs (12 atoms): 97 to 210 s each on 8 vCPUs (AMD EPYC).", "a crystal's HSE06 single point in VASP, after one in r²SCAN+rVV10 (12 atoms): 750 s on 16 vCPUs (AMD EPYC).", "a crystal's single points in VASP, in r²SCAN+rVV10, r²SCAN, PBEsol and the LDA, with Bader's charges by critic2, 2 runs (12 atoms): 192 to 322 s each on 16 vCPUs (AMD EPYC).", "a crystal's HSE06 single point in VASP, after one in r²SCAN+rVV10, 2 runs (12 atoms): 929 to 1,123 s each on 32 vCPUs (AMD EPYC).", "a molecule's r²SCAN+rVV10 relaxation in VASP, and its single points in the other functionals, 2 runs (2 to 3 atoms): 457 to 496 s each on 16 vCPUs (AMD EPYC)."]}